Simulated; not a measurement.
{"material": "amorphous Ge₁₉Te₆₉Se₁₂", "family": "selector and phase-change alloys", "design": {"base": "Te", "second": "Se", "second_percent": 12, "third": "Ge", "third_percent": 19, "fourth": null, "fourth_percent": 0}, "nominal_atomic_percent": {"Ge": 19.0, "Se": 12.0, "Te": 69.0}, "method": "One cell of this glass, which learned potentials quenched from the melt and DFT then relaxed. One cell's values scatter about the glass's. The melts were cooled under a load, which was chosen to bring six trial glasses near their measured densities. So fast a quench leaves more disorder than a real glass has, and the composition may really crystallise or unmix. VASP then calculated the cells in r²SCAN+rVV10 at one k-point, without spin. A cell counts as relaxed if no force is over 0.15 eV/Å. A learned potential proposes how the ions follow a strain or a field, and directions in which it slides are pinned. That can leave one cell's modulus a fifth too high. The moduli are Voigt's averages, an upper bound. Neighbours are counted within 0.4 Å of the sum of their covalent radii but not across four-membered rings, and their means are over the atoms. The mean bond length averages each kind of bond's median. The formation energy is from the elements' crystals and molecules, whose runs had their own cutoff and k-meshes, with no correction. The electrons' responses are plain r²SCAN's. The spectrum is of independent electrons on a finer mesh, with the empty bands raised by HSE06's shift. Tauc's line is fitted where α is 100,000 to 400,000 per cm. The index is at 1550 nm, from that spectrum alone. The index leaves out the defects' absorption, below the Tauc gap or under 0.25 eV in r²SCAN. A nearly gapless cell's index can be a fifth from the others'.", "check_against_measurements": {"summary": "Against measurements on chalcogenide films and glasses, this method's mean error, and its root-mean-square error in a change, were: density 3% low and 4% (32 cases, and 1 with no value); Young's modulus 14% low and 20% (32 cases); index 7% high and 11% (18 cases); dielectric constant κ 4% high and 24% (8 cases, and 2 with no value); Tauc gap 22% low and 29% (27 cases). Over amorphous materials of all sorts, they were 1% high and 2% for 50 bond lengths, and 1% high and 13% for 53 coordination numbers. Between like materials the Tauc gap did no better than predicting no change. There were too few cases to judge dielectric constant κ. No formation energy or thermal conductivity was compared.", "properties": {"density": {"bar": "met", "least_change_taken_as_resolved": "10%"}, "Young's modulus": {"bar": "missed, with an error in a change of 20%, against a bar of 13% and 44% for predicting no change", "least_change_taken_as_resolved": "22%"}, "refractive index": {"bar": "missed, with an error in a change of 11%, against a bar of 3.5% and 22% for predicting no change", "least_change_taken_as_resolved": "13%"}, "mean bond length": {"bar": "missed, with an error in a change of 2.7% among films, against a bar of 2% and 22% for predicting no change", "least_change_taken_as_resolved": "4%"}, "mean coordination number": {"bar": "missed, with an error in a change of 13% (15% among films), against a bar of 10% and 69% for predicting no change", "least_change_taken_as_resolved": "17%"}}, "failed": {"Tauc gap, between like materials": "an error in a change of 29%, against a bar of 9% and 24% for predicting no change"}}, "atoms_in_the_cell": {"Ge": 19, "Se": 12, "Te": 69}, "density_g_per_cm3": 5.225, "youngs_modulus_gpa": 15.849, "mean_coordination": 2.46, "mean_bond_length_angstrom": 2.659, "formation_energy_ev_per_atom": 0.033, "refractive_index": 4.151, "tauc_gap_ev": 0.513, "bulk_modulus_gpa": 14.011, "shear_modulus_gpa": 6.043, "hse06_gap_between_levels_at_gamma_ev": 0.422, "failures": ["It gave no response to a field. Its gap in r²SCAN is under 0.25 eV, which is too narrow for a finite field."], "structure_from_the_learned_potential": {"cubic_cell_side_angstrom": 15.128, "positions_angstrom": {"Ge": [[4.213, 2.025, 6.214], [2.981, 3.862, 3.275], [0.253, 13.882, 12.343], [11.806, 5.086, 5.48], [5.608, 11.853, 2.785], [10.808, 9.58, 10.433], [3.11, 0.373, 10.848], [3.214, 2.799, 12.878], [2.355, 12.755, 4.743], [14.136, 4.158, 2.933], [12.983, 0.276, 13.797], [14.689, 11.16, 15.088], [1.692, 11.739, 2.621], [9.073, 10.87, 2.661], [9.522, 2.069, 13.454], [12.025, 0.398, 8.12], [7.295, 8.511, 12.671], [13.938, 12.78, 6.124], [1.634, 15.109, 4.944]], "Se": [[10.628, 9.054, 2.478], [2.231, 0.925, 7.006], [2.357, 2.623, 10.659], [13.021, 13.816, 12.002], [1.297, 14.082, 10.214], [14.917, 12.784, 1.686], [0.254, 0.512, 13.951], [13.487, 3.466, 5.114], [5.615, 2.354, 8.02], [3.445, 4.198, 5.549], [14.378, 14.78, 4.846], [6.948, 9.903, 3.182]], "Te": [[6.22, 7.973, 6.358], [1.618, 9.195, 9.907], [12.999, 13.131, 8.572], [3.529, 0.216, 13.463], [4.867, 7.512, 0.032], [8.809, 4.056, 11.868], [4.467, 6.282, 11.448], [1.221, 11.619, 13.135], [11.364, 0.504, 5.579], [3.452, 8.12, 6.06], [5.179, 9.764, 13.558], [3.545, 6.57, 8.75], [10.283, 5.286, 3.369], [7.851, 6.927, 14.72], [7.965, 0.002, 12.853], [3.841, 7.985, 3.118], [10.269, 6.028, 13.145], [12.031, 2.531, 13.043], [6.12, 6.292, 3.447], [8.205, 13.446, 8.424], [3.691, 11.768, 0.981], [9.989, 1.03, 9.627], [7.028, 6.994, 10.567], [8.665, 2.672, 0.744], [6.045, 5.399, 7.585], [8.568, 11.866, 0.316], [11.079, 10.43, 7.9], [11.582, 14.424, 0.673], [5.038, 4.335, 1.713], [1.034, 11.46, 6.548], [14.879, 4.252, 12.305], [12.547, 5.846, 1.787], [9.969, 7.896, 7.242], [11.431, 1.716, 1.968], [10.476, 9.14, 15.059], [7.192, 13.757, 1.847], [14.135, 9.362, 8.935], [0.123, 8.722, 0.748], [9.815, 13.687, 10.918], [5.243, 12.568, 11.17], [5.629, 3.744, 12.851], [0.796, 9.387, 3.359], [5.268, 14.913, 9.531], [6.293, 1.572, 14.717], [7.137, 14.246, 5.648], [2.299, 1.363, 2.728], [13.072, 4.226, 9.204], [4.711, 11.909, 5.245], [12.443, 11.157, 4.685], [5.177, 0.669, 4.173], [13.975, 6.911, 12.431], [0.545, 5.345, 8.891], [13.135, 10.136, 11.504], [1.141, 5.618, 2.704], [1.392, 7.926, 12.38], [12.981, 7.291, 6.284], [4.923, 10.723, 9.2], [12.179, 11.352, 14.3], [0.46, 6.297, 6.269], [10.381, 7.036, 9.948], [14.125, 1.687, 8.896], [7.511, 10.83, 8.092], [10.148, 4.263, 7.317], [14.273, 1.819, 1.828], [7.968, 4.604, 5.481], [10.089, 12.644, 4.306], [1.639, 4.264, 14.349], [9.005, 10.467, 12.103], [8.792, 1.345, 5.813]]}}, "structure_relaxed_by_dft": {"cubic_cell_side_angstrom": 15.238, "positions_angstrom": {"Ge": [[4.163, 1.998, 6.275], [2.652, 3.789, 3.398], [0.35, 14.101, 12.407], [11.741, 5.28, 5.479], [5.814, 11.765, 3.1], [10.818, 9.708, 10.458], [3.232, 0.524, 10.968], [3.311, 2.935, 13.088], [2.41, 12.797, 4.832], [13.94, 4.1, 2.9], [13.219, 0.403, 13.915], [15.006, 11.257, 15.1], [1.905, 11.834, 2.631], [9.223, 10.793, 2.542], [9.75, 2.044, 13.53], [12.217, 0.336, 8.179], [7.406, 8.548, 12.509], [14.046, 12.803, 6.188], [1.571, 15.116, 5.053]], "Se": [[10.816, 9.017, 2.291], [2.211, 0.85, 7.095], [2.454, 2.798, 10.871], [13.224, 14.059, 12.088], [1.42, 14.354, 10.303], [0.043, 12.888, 1.588], [0.384, 0.547, 14.101], [13.158, 3.436, 5.026], [5.545, 2.411, 8.079], [3.396, 4.176, 5.591], [14.433, 14.783, 4.887], [7.209, 9.875, 3.514]], "Te": [[6.129, 8.202, 6.668], [1.588, 9.134, 9.88], [13.366, 13.272, 8.696], [3.627, 0.33, 13.588], [5.587, 8.027, 0.398], [8.938, 3.918, 11.81], [4.466, 6.433, 11.413], [1.359, 11.816, 13.114], [11.346, 0.248, 5.706], [3.407, 8.058, 6.145], [5.176, 9.587, 13.346], [3.322, 6.204, 8.918], [10.114, 5.502, 3.414], [8.186, 7.088, 14.589], [8.018, 0.048, 12.934], [3.633, 8.007, 3.329], [10.465, 6.036, 12.733], [12.274, 2.732, 13.335], [5.842, 6.181, 3.163], [8.18, 13.453, 8.599], [4.029, 11.744, 1.142], [10.351, 0.983, 9.898], [7.121, 6.966, 10.434], [8.852, 2.752, 0.672], [6.158, 5.482, 7.484], [8.475, 11.933, 0.315], [11.273, 10.627, 7.976], [11.712, 14.528, 0.546], [4.523, 4.296, 1.628], [0.989, 11.395, 6.519], [15.021, 4.233, 12.631], [12.341, 5.709, 1.67], [9.895, 8.36, 7.049], [11.394, 1.632, 1.983], [10.806, 9.139, 15.011], [7.533, 13.666, 2.329], [14.186, 9.351, 8.993], [0.483, 8.853, 0.65], [9.899, 13.715, 10.934], [5.399, 12.896, 11.453], [5.732, 3.906, 13.068], [0.764, 9.556, 3.324], [5.392, 15.138, 9.661], [6.435, 1.693, 14.745], [7.092, 14.531, 5.753], [2.231, 1.244, 2.853], [12.828, 4.256, 9.248], [4.764, 11.96, 5.488], [12.489, 11.186, 4.82], [5.156, 0.678, 4.225], [14.089, 6.893, 12.605], [0.34, 5.316, 9.091], [13.174, 10.179, 11.578], [0.819, 5.603, 2.913], [1.383, 7.96, 12.378], [13.218, 7.378, 6.082], [4.823, 10.962, 9.632], [12.429, 11.449, 14.49], [0.328, 5.969, 6.357], [10.294, 7.198, 9.75], [14.187, 1.984, 8.494], [7.317, 10.888, 8.273], [10.204, 4.387, 7.398], [14.246, 1.729, 1.902], [7.952, 4.625, 5.52], [10.163, 12.712, 4.058], [1.766, 4.413, 14.612], [8.956, 10.632, 12.073], [8.896, 1.394, 6.027]]}}, "run_times": ["melt and quench on a learned NEP in LAMMPS, and an anneal on PET-MAD-S 1.6, 6 runs (100 atoms): 1,133 to 1,235 s each on 4 vCPUs (AMD EPYC).", "r²SCAN+rVV10 relaxation in VASP, 6 runs (100 atoms): 718 to 2,584 s each on 16 vCPUs (AMD EPYC, Intel Xeon).", "r²SCAN response to a field in VASP, with no result, 2 runs: 117 to 197 s each on 16 vCPUs (AMD EPYC).", "r²SCAN+rVV10 elastic constants in VASP, 6 runs (100 atoms): 1,131 to 1,617 s each on 16 vCPUs (AMD EPYC, Intel Xeon).", "HSE06 levels in VASP, 4 runs (100 atoms): 189 to 345 s each on 16 vCPUs (AMD EPYC, Intel Xeon).", "r²SCAN optical spectrum in VASP, 4 runs (100 atoms): 601 to 1,126 s each on 16 vCPUs (AMD EPYC).", "r²SCAN response to a field in VASP, 2 runs (100 atoms): 4,949 to 7,844 s each on 16 vCPUs (AMD EPYC).", "r²SCAN+rVV10 force constants in VASP (100 atoms): 817 s on 16 vCPUs (AMD EPYC)."]}